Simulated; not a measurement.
{"formula": "CrNbO4", "space_group": "I4_1md", "property": "lattice thermal conductivity", "of": {"temperature_K": 300}, "method": {"name": "the phonons' Boltzmann equation with three-phonon, four-phonon and isotope scattering but none by spins, and wave-like tunnelling between branches, on forces from r²SCAN+U", "program": "The DFT code, phono3py 4.13 and FourPhonon 1.3, with our own scripts for the force constants", "known_error": "In our test of r²SCAN near 300 K on 44 crystals that are bonded in three dimensions, it lay typically 13% above single crystals' measured values and 50% above polycrystals', and one in ten was off by a factor of 2. None of those was a metal or a magnet, or held hydrogen."}, "notes": ["The crystal is taken as perfectly ordered, and any mixing of its elements on one kind of site, as in a solid solution, would usually lower the conductivity, and greatly if their masses differ widely.", "The conductivity is a mean over directions, for the perfect lattice as it is at 0 K, whether or not that survives to this temperature.", "The force constants were fitted to the forces in 58 randomly displaced supercells, with Born charges found by perturbation theory with PBEsol+U, on the crystal as relaxed in that, with a U of 2.8 eV on Cr.", "The strongest bonds set the cubic forces' share, which says little of a loosely held atom.", "The carriers' medians are weighted by the heat that each mode carries, and that of the free path needn't be the product of the other two. These medians follow whichever modes still carry the heat, so more scattering can raise them.", "Branches are counted from the lowest at each wavevector.", "The phonons' mesh has 686 wavevectors, and a listed mode's share of the heat is that of all its equivalent wavevectors together. The modes nearest Γ also stand for the longer waves that the mesh misses, so their shares, and those of the lowest frequencies, depend on the mesh.", "Tunnelling between branches is in the conductivity, and is left out of the shares of the heat and of the medians.", "An element's sites are numbered in the order in which the structure lists them.", "The heat capacity and the diffusivity too are the vibrations' alone.", "Wavevectors q are in the reciprocal axes of the conventional cell.", "The remaining notes are on the crystal's structure and ground state.", "In our tests on oxides, the gap in r²SCAN with a U missed measured ones by 0.5 eV on average, and was about as often too wide as too narrow.", "r²SCAN+U can choose the wrong magnetic order, or give one to a crystal that really has none."], "caution": "The crystal's structure or ground state is in some doubt; see the notes after the results.", "values": {"conductivity_W_per_m_K": 9.6, "conductivity_by_axis_W_per_m_K": {"a": 9.2, "b": 9.2, "c": 10}, "isotopically_pure_conductivity_W_per_m_K": 9.6, "conductivity_in_100_nm_grains_W_per_m_K": 6.4, "conductivity_by_axis_within_one_100_nm_grain_W_per_m_K": {"a": 5.9, "b": 5.9, "c": 7.4}, "frequency_below_which_heat_is_carried_in_100_nm_grains_cm-1": {"50%": 136, "90%": 294}, "percent_of_heat_by_the_lowest_three_branches_in_100_nm_grains": 51, "lattice_thermal_diffusivity_mm2_per_s": 3.4, "isochoric_heat_capacity_MJ_per_m3_K": 2.8, "heat_carriers": {"median_free_path_nm": 33, "median_speed_km_per_s": 4.0, "median_lifetime_ps": 5.5, "percent_of_heat_capacity_that_carries_half_the_heat": 0.78}, "frequency_below_which_heat_is_carried_cm-1": {"50%": 92, "90%": 247}, "percent_of_heat_by_frequency_cm-1": {"0 to 50": 20, "50 to 100": 37, "100 to 150": 13, "150 to 200": 13, "200 to 250": 7, "250 to 300": 4, "300 to 350": 3, "over 350": 4}, "percent_of_heat_by_branch": {"1": 27, "2": 19, "3": 20, "4": 6, "5": 7, "6": 5, "7 to 36": 17}, "modes_that_carry_the_most_heat": [{"branch": 1, "at": "q = (1/7, 0, 0)", "equivalent_wavevectors": 4, "frequency_cm-1": 20, "speed_km_per_s": 2.7, "lifetime_ps": 250, "percent_of_heat": 6.7}, {"branch": 3, "at": "q = (1/7, 0, 1/7)", "equivalent_wavevectors": 8, "frequency_cm-1": 93, "speed_km_per_s": 8.2, "lifetime_ps": 13, "percent_of_heat": 5.6}, {"branch": 2, "at": "q = (1/7, 0, 0)", "equivalent_wavevectors": 4, "frequency_cm-1": 33, "speed_km_per_s": 4.4, "lifetime_ps": 75, "percent_of_heat": 5.3}, {"branch": 3, "at": "q = (0, 0, 1/7)", "equivalent_wavevectors": 2, "frequency_cm-1": 71, "speed_km_per_s": 8.8, "lifetime_ps": 25, "percent_of_heat": 3.9}, {"branch": 3, "at": "q = (1/7, 1/7, 1/7)", "equivalent_wavevectors": 8, "frequency_cm-1": 104, "speed_km_per_s": 7.8, "lifetime_ps": 9.8, "percent_of_heat": 3.4}, {"branch": 1, "at": "q = (1/7, 1/7, 0)", "equivalent_wavevectors": 4, "frequency_cm-1": 46, "speed_km_per_s": 4.3, "lifetime_ps": 46, "percent_of_heat": 2.6}, {"branch": 2, "at": "q = (1/7, 0, 1/7)", "equivalent_wavevectors": 8, "frequency_cm-1": 55, "speed_km_per_s": 4.7, "lifetime_ps": 18, "percent_of_heat": 2.6}, {"branch": 3, "at": "q = (1/7, 0, 0)", "equivalent_wavevectors": 4, "frequency_cm-1": 66, "speed_km_per_s": 8.9, "lifetime_ps": 9.1, "percent_of_heat": 2.5}], "heat_capacity_weighted_anharmonic_linewidth_percent_of_frequency": 2.1, "cubic_forces_at_classical_thermal_displacements_percent_of_harmonic": 14, "four_phonon_percent_of_heat_carrying_phonons_scattering": 10, "tunnelling_percent_of_conductivity": 6}, "structure": {"cell": {"a": 6.589, "c": 6.025}, "sites": [["Cr", "4a", 0, 0, 0], ["Nb", "4a", 0, 0, 0.4891], ["O", "8b", 0, 0.1953, 0.753], ["O", "8b", 0, 0.1987, 0.2573]], "relaxed_in": "r²SCAN+U (U = 1 eV on Cr)", "starting_structure": "a calculated one from the Materials Project"}, "ground_state": {"method": "r²SCAN+U", "program": "dft", "energy_above_hull_meV_per_atom": 8, "magnetic_order": "antiferromagnetic"}, "notes_on_the_results": {"notes": ["The forces are those of the antiferromagnetic state that was calculated, at 0 K. Its spins then have less symmetry than the crystal, so the fit averages the force constants over their domains, and misses the harmonic forces by 1.7%. Heat that the spins carry is left out, and so is their scattering of phonons. That scattering would lower the lattice's part, above all where the spins are disordered. In our test at 300 K, MnF₂, MnO and MnTe, and NiO and Fe₂O₃ with a U, came out at 0.7 to 1.4 times their measured conductivities, but Cr₂O₃ at 3.4 times.", "The conductivity would be 12% higher without four-phonon scattering, and 1% higher in the relaxation-time approximation.", "Our own correction for the longest sound waves, which phono3py's mesh samples poorly, gives 14% of the conductivity.", "The grains' walls are taken to scatter every phonon. The conductivity in grains includes 0.56 W/(m K) of tunnelling, which was calculated again with the walls' scattering added to the modes' widths. The values by axis within one grain include tunnelling.", "Tunnelling isn't calculated again for the mean values without four-phonon scattering and with one isotope of each element, but is held at 0.56 W/(m K).", "By the fitted force constants, the lowest optical mode at Γ is 105 cm⁻¹, moving the atoms mostly perpendicular to c, with 46% of its kinetic energy on Nb, 29% on O (22% on O2) and 25% on Cr; and the lowest mode of the waves that double the cell, at q = (1/2, 0, 1/2), is 64 cm⁻¹, moving the atoms mostly perpendicular to c, with 86% of its kinetic energy on Nb. A mode can be low because its atoms are heavy, so these shares needn't show which atom is held most loosely.", "A separate calculation of its harmonic spectrum, by frozen waves, found no imaginary mode at its own wavevectors.", "The remaining notes are on the crystal's structure and ground state.", "The crystal lies 8 meV per atom above another structure of this formula, one from Alexandria in space group C2/m."]}, "run_times": {"this_property": ["Drawing of randomly displaced supercells: 2 s on 4 vCPUs (AMD EPYC).", "r²SCAN+U single point, 62 runs (spin-polarised): from 12 s (72 atoms, 4 k-points) to 2.0 min (120 atoms, 4 k-points) on 16 vCPUs, summing to 41 min.", "PBEsol+U single point (24 atoms, 32 k-points, spin-polarised): 17 s on 4 vCPUs (AMD EPYC).", "PBEsol+U single point (24 atoms, 192 k-points, spin-polarised): 24 s on 16 vCPUs (AMD EPYC).", "PBEsol+U relaxation (24 atoms, 32 k-points, spin-polarised, 6 steps): 15 s on 16 vCPUs (AMD EPYC).", "PBEsol+U single point with band energies, 3 runs (24 atoms, 192 k-points, spin-polarised): from 22 s (bands at 17 k-points) to 41 s (bands at 89 k-points) on 16 vCPUs, summing to 87 s.", "PBEsol+U DFPT permittivity and Born charges with their ground state (24 atoms, 63 k-points, further k-points of its own for the field's response, spin-polarised): 41 s on 16 vCPUs (AMD EPYC).", "phono3py and FourPhonon, phonon Boltzmann transport with three-phonon scattering and randomly sampled four-phonon processes, after a fit of force constants to given forces (12 atoms, 686 three-phonon q-points): 3.4 min on 16 vCPUs (Intel Xeon).", "Together these used 13 vCPU-hours."]}}